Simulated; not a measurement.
{"formula": "NaTlPtO4", "space_group": "Imma", "property": "orbital make-up of the electronic states", "method": {"name": "r²SCAN, with Löwdin's projections of the states", "program": "our DFT code", "known_error": "In our tests on 61 crystals, our DFT code and VASP agreed within 0.05 eV on a centre and 1 point on a share nine times in ten, but another choice of orbitals often changes a share by 10 to 60% of itself, and typically moves a centre by 0.1 eV, or by 0.3 for an early metal's d and 0.7 for a metal's p."}, "notes": ["Our DFT code projects the states on free atoms' orbitals, made orthogonal by Löwdin's method, and our own script averages over energy, so counts and shares are approximate.", "A shell's centre is the mean energy of the middle 80% of its filled states, over all its element's atoms, and its marks are the means around their 10% and 90% points. Its count includes its share of the bonds, so a formally empty shell has one too.", "What a shell has below the lowest energy that is counted, as in the 2s bands of N, O and F, is left out, so its count can be short.", "Energies are from the valence-band top, and states are counted down to −12 eV, or −17 for Tl 6s. A shell may have gaps between its marks, so its centre is a mean and needn't be a level. Weight in a distant band can pull a mark far out, and the centre too.", "The shares of the highest filled and the lowest empty state are means over any states that are degenerate with them. Those within 0.3 eV can differ, since a flatter band nearby can outweigh that state.", "The rest of the states lies in shells that aren't named, such as most elements' outer s, or in no orbital, as between the atoms. At the lowest empty state it is so large that the named shells are a poor description. Most metals' empty p shells aren't projected on, so their neighbours' counts and shares take in part of that weight.", "These states are calculated without spin–orbit coupling, which would split Pt 5d and Tl 6p.", "The remaining notes are on the crystal's structure and ground state.", "In our tests on compounds of Rh, Ir, Pd, Pt or Au with oxygen or a halogen, the gap in r²SCAN was typically 30 to 50% narrower than HSE06's, which may itself be too wide."], "structure": {"cell": {"a": 6.259, "b": 6.614, "c": 9.574}, "sites": [["Na", "4e", 0, 0.25, 0.6175], ["Tl", "4a", 0, 0, 0], ["Pt", "4c", 0.25, 0.25, 0.25], ["O", "8h", 0, 0.0528, 0.2449], ["O", "8i", 0.2394, 0.25, 0.0402]], "relaxed_in": "r²SCAN", "starting_structure": "a calculated one from the Alexandria database"}, "values": {"filled_shells": {"Tl 6s": {"electrons_per_atom": 0.9, "centre_eV": -5.4, "lower_mark_eV": -7.0, "upper_mark_eV": -1.8}, "Tl 6p": {"electrons_per_atom": 0.7, "centre_eV": -3.83, "lower_mark_eV": -6.4, "upper_mark_eV": -1.1}, "Pt 5d": {"electrons_per_atom": 7.6, "centre_eV": -3.73, "lower_mark_eV": -6.6, "upper_mark_eV": -0.7}, "O 2p": {"electrons_per_atom": 4.9, "centre_eV": -3.33, "lower_mark_eV": -6.4, "upper_mark_eV": -0.9}}, "shares_within_0.3_eV_of_the_valence_band_top_percent": {"O 2p": 68, "Pt 5d": 27, "Tl 6p": 1, "the rest": 4}, "shares_within_0.3_eV_of_the_conduction_band_bottom_percent": {"O 2p": 34, "Tl 6s": 18, "Pt 5d": 10, "Tl 6p": 1, "the rest": 37}, "shares_of_the_highest_filled_state_percent": {"O 2p": 73, "Pt 5d": 22, "the rest": 5}, "shares_of_the_lowest_empty_state_percent": {"O 2p": 32, "Tl 6s": 15, "Pt 5d": 11, "the rest": 42}}, "ground_state": {"method": "r²SCAN", "program": "our DFT code", "energy_above_hull_meV_per_atom": 49, "magnetic_order": "none"}, "run_times": {"this_property": ["Our DFT code, r²SCAN single point with density of states (14 atoms, 5×5×5 k-mesh, 11×11×11 k-mesh for the density of states): 17 s on 16 vCPUs (Intel Xeon)."]}}